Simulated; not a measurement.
{"formula": "CaGa2", "space_group": "P6_3/mmc", "property": "surface energy and work function", "of": {"face": "(1 0 -1 2)", "termination": "Ga, with Ga at 0.46 Å and 2 Ca at 0.67 Å beneath it as cut"}, "method": {"name": "r²SCAN on a slab", "program": "dft", "known_error": "In our r²SCAN tests, work functions were 0.2 eV too low on average and up to 0.7 (37 faces of 16 crystals), and five elements' mean surface energies within 21% of measurement; compounds' are untested."}, "notes": ["The surface stress is rough: in our test on one face of a metal, it went from 0.8 to 1.9 N/m with the mesh and the thickness.", "The cut breaks 25.4 Ca–Ga (2.98 to 3.35 Å), 8.5 Ga–Ga (2.64 to 3.04 Å) and 4.2 Ca–Ca (3.68 Å) bonds per nm², for the two new faces together.", "The slab is bare and stoichiometric. A learned potential (PET-OMat) chose its cut and starting positions, from which r²SCAN relaxed it, with its middle held. A reconstruction may have been missed, and no other thickness was tried."], "structure": {"cell": {"a": 4.443, "c": 7.363}, "sites": [["Ca", "2b", 0, 0, 0.25], ["Ga", "4f", "1/3", "2/3", 0.0433]], "relaxed_in": "r²SCAN", "starting_structure": "a calculated one from the Materials Project", "slab": {"atoms": 30, "thickness_A": 13.3, "surface_cell": {"a": 4.44, "b": 10.65, "gamma": 90.0}}}, "values": {"surface_energy_J_per_m2": 0.94, "work_function_eV": 3.28, "tensile_surface_stress_averaged_over_directions_N_per_m": 0.6, "outer_atoms_move_out_from_slab_middle_A": {"Ga": -0.46}}, "ground_state": {"method": "r²SCAN", "program": "dft", "energy_above_hull_meV_per_atom": 0, "magnetic_order": "none"}, "run_times": {"this_property": ["The learned potential PET-OMat, first guess at the structure, which DFT may not use (6 atoms): 6 s on 4 vCPUs (AMD EPYC).", "The learned potential PET-OMat, screening and relaxations of candidate slabs, 3 runs (at most 112 atoms): from 42 s (1 face) to 6.2 min (12 faces) on 16 vCPUs (AMD EPYC), summing to 7.7 min.", "r²SCAN relaxation in a fixed cell (12 atoms, 81 k-points, cell with vacuum, 5 steps): 32 s on 4 vCPUs (Intel Xeon 6975P-C).", "r²SCAN relaxation in a fixed cell, 2 runs (24 atoms, 45 k-points, cell with vacuum, 4 steps): 30 to 40 s each on 16 vCPUs (Intel Xeon).", "r²SCAN relaxation in a fixed cell (30 atoms, 36 k-points, cell with vacuum, 5 steps): 5 s on one H100 GPU.", "r²SCAN single point, 5 runs: from 13 s (6 atoms, 1,521 k-points) to 2.7 min (30 atoms, 78 k-points, cell with vacuum) on 4 vCPUs, summing to 6.4 min.", "r²SCAN single point, 2 runs (24 atoms, 104 k-points, cell with vacuum): 20 to 73 s each on 16 vCPUs.", "Together these used 3.2 vCPU-hours and 5 s of an H100.", "These runs were for 4 cuts of its faces together."]}}